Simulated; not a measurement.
{"formula": "CoGa3", "space_group": "P4_2/mnm", "property": "relaxed structure and ground state", "method": {"name": "r²SCANh", "program": "dft", "in_general": "The crystal is relaxed with density functional theory in a plane-wave PAW code, using r²SCANh, a hybrid of r²SCAN with a tenth of exact exchange, with spin. DFT starts from a learned potential's guess (PET-MAD or PET-OMat) where that lies near the starting structure, and from the starting structure too where the guess goes far. A few collinear magnetic orders are tried wherever a moment survives, and the relaxation keeps the starting symmetry unless such an order lowers it. All this is at 0 K, for perfectly ordered crystals, without zero-point energy, spin–orbit coupling, a Hubbard U or long-range dispersion forces. Here r²SCAN relaxes each crystal first and searches its magnetic orders. r²SCANh then relaxes it again on a coarser k-mesh, and its energy is corrected to the usual mesh by the change that r²SCAN shows between the two. That leaves an error of about 2 meV per atom in an insulator, and up to 20 in a metal. Where both functionals give a crystal no moments and a gap of over 0.15 eV, and r²SCAN shows that the coarser mesh displaces its structure, that is corrected in the same way.", "caveats": ["The hcp Co that was compared keeps the crystal's symmetry. In our tests in HSE06, a state of its d orbitals with lower symmetry lay up to 0.11 eV per atom below that, though still above fcc Co."]}, "notes": ["r²SCANh began from r²SCAN's result, and ran on a coarser k-mesh. Its energy is corrected to the usual mesh by the change that r²SCAN shows between the two, which in a metal leaves it uncertain by 5 to 20 meV per atom.", "The hcp Co that was compared keeps the crystal's symmetry. In our tests in HSE06, a state of its d orbitals with lower symmetry lay up to 0.11 eV per atom below that, though still above fcc Co."], "values": {"volume_Å3_per_atom": 15.1, "density_g_per_cm3": 7.37, "formation_energy_eV_per_atom": -0.138, "band_gap_eV": 0.0, "magnetic_order": "none"}, "structure": {"cell": {"a": 6.163, "c": 6.361}, "sites": [["Co", "4f", 0.1559, 0.1559, 0], ["Ga", "4c", 0, 0.5, 0], ["Ga", "8j", 0.3483, 0.3483, 0.2572]], "relaxed_in": "r²SCANh", "starting_structure": "a measured one from the Crystallography Open Database", "before_relaxation": {"space_group": "P4_2/mnm", "cell": {"a": 6.23, "c": 6.431}, "sites": [["Co", "4f", 0.1538, 0.1538, 0], ["Ga", "4c", 0, 0.5, 0], ["Ga", "8j", 0.348, 0.348, 0.2546]]}}, "measured": ["Measured at an unlisted temperature: a = 6.230 Å and c = 6.431 Å (Journal of Solid State Chemistry 164, 100, 2002; COD 1536084). The relaxed volume is 3.2% smaller. In the measured cell, the relaxed fractional coordinates put every atom within 0.02 Å of its measured place."], "notes_on_the_results": {"notes": ["Relaxed CoGa₃: space group P4_2/mnm, 16 atoms in the primitive cell, 15.10 Å³ per atom, 7.37 g/cm³", "Neighbours: Co has 8 Ga (2 at 2.33, 2 at 2.34 and 4 at 2.45 Å) and 1 Co at 2.72 Å. Ga1 has 2 Co at 2.33 Å (180° apart) and 8 Ga (4 at 2.81 and 4 at 2.86 Å). Ga2 has 3 Co (1 at 2.34 and 2 at 2.45 Å) and 5 Ga (1 at 2.64, 2 at 2.81 and 2 at 2.86 Å).", "Formation energy: −0.138 eV per atom, from ferromagnetic fcc Co (space group Fm-3m; r²SCANh puts this form 136 meV per atom lower than hcp Co) and α-Ga (space group Cmce).", "Magnetism: no moments. No lower state with moments came from a search in r²SCAN, or from a start with high spins in r²SCANh.", "r²SCAN had relaxed the crystal to 15.28 Å³ per atom.", "Band gap (r²SCANh): none, so it is a metal."]}, "run_times": {"this_calculation": ["r²SCAN single point, 8 runs (16 atoms): from 7 s (54 k-points) to 26 s (360 k-points) on 4 vCPUs (AMD EPYC), summing to 2.5 min.", "r²SCAN single point, 5 runs (spin-polarised, light settings): from 13 s (16 atoms, 128 k-points) to 30 s (32 atoms, 4×4×4 k-mesh) on 16 vCPUs (AMD EPYC), summing to 1.8 min.", "r²SCAN relaxation (16 atoms, 150 k-points, 5 steps): 11 s on 16 vCPUs (AMD EPYC).", "r²SCANh single point, 3 runs (16 atoms, 54 k-points): from 2.5 min to 5.8 min (spin-polarised) on 16 vCPUs, summing to 13 min.", "r²SCANh relaxation (16 atoms, 54 k-points, 4 steps): 6.8 min on 16 vCPUs (Intel Xeon).", "Together these used 6.1 vCPU-hours."]}}